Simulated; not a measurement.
{"formula": "Mg5Se4S", "space_group": "Immm", "property": "point defect", "of": {"defect": "Br on Se's site", "site": ["Se", "4j", 0.5, 0, 0.302]}, "method": {"name": "r²SCAN supercell at one k-point, searched from several starting structures in PBEsol, corrected for its size, and set against HSE06's band edges", "program": "VASP 6.6.1, with our DFT code for the band edges and the permittivity, and pydefect 0.10.1 for the correction"}, "notes": ["Charges from +1 to −1 were calculated, in a supercell of 60 atoms whose images lie 11.5 Å apart. There, at one mean-value k-point, away from Γ, VASP relaxed eleven defect structures with PBEsol, and then, with r²SCAN, the best at each charge that the defect held. A relaxation stops, often at its first step in the second functional, once it is predicted to gain under 4 meV more in the first or 8 meV in the second, and that gain is counted. One that runs out of steps may have up to 50 meV left. The size correction (after Kumagai and Oba) uses a static permittivity of 16.7 to 18.6 by axis. Of two sites it is on the one that is lowest at a charge of +1, by 0.08 eV in PBEsol. Its other charges were started only there, and on another site its levels may differ.", "Aligned by the mean electrostatic potential, HSE06's valence-band top lies 0.33 eV below r²SCAN's, and its conduction-band bottom 0.10 eV below r²SCAN's, whose gap is 2.47 eV with the supercell's settings. Unless it is said below, a deep level stays put while those edges move, so its depth changes by that edge's shift.", "The remaining notes are on the crystal's structure and ground state.", "The gap in r²SCAN is typically 20 to 30% too narrow, by our tests."], "caution": "Some of these results are doubtful; see the notes after them.", "values": {"host_band_gap_eV": 2.69, "stable_charges": [1, 0], "transition_levels": [{"charges": "+1/0", "above_valence_band_eV": 2.68, "below_conduction_band_eV": 0.01, "kind": "shallow donor"}], "formation_energy_with_fermi_level_at_valence_band_top_eV": {"+1": -1.87, "0": 0.81}, "formation_energy_with_fermi_level_in_mid_gap_eV": -0.52, "growth_for_these_energies": {"favours_the_defect": "most", "chemical_potentials_from_elements_at_0_K_eV": {"Br": -2.57, "Se": -2.95}, "in_equilibrium_with": ["the phases into which the crystal would decompose, in its place", "elemental Mg", "solid MgSe from the Materials Project", "solid MgBr₂ from the Materials Project"]}}, "structure": {"cell": {"a": 3.83, "b": 5.422, "c": 19.167}, "sites": [["Mg", "2a", 0, 0, 0], ["Mg", "4i", 0, 0, 0.2016], ["Mg", "4i", 0, 0, 0.4055], ["Se", "4j", 0.5, 0, 0.0991], ["Se", "4j", 0.5, 0, 0.302], ["S", "2d", 0.5, 0, 0.5]], "relaxed_in": "r²SCAN", "starting_structure": "a calculated one from the Alexandria database"}, "ground_state": {"method": "r²SCAN", "program": "our DFT code", "energy_above_hull_meV_per_atom": 17, "magnetic_order": "none"}, "notes_on_the_results": {"notes": ["The level (+1/0) is shallow: no deeper state of its electron was found by a search that began in PBEsol, and a hydrogen-like model with a calculated band mass of 0.32 free-electron masses binds it by roughly 0.014 eV.", "At a charge of +1, it has 6 Mg at 2.86 to 2.93 Å, where Se had 6 Mg at 2.71 to 2.76 Å.", "These energies put the crystal 17 meV per atom above its competing phases of other formulas, which is within the functional's error, so it is taken as level with them, which narrows the chemical potentials' range or fixes them.", "At a charge of −1 the extra electrons spread widely from each of the search's usual starting structures that settled in PBEsol, whose conduction band lies too low. So four distorted starting structures were relaxed again at a k-point where that band lies 0.44 eV higher. None gave a settled structure with those electrons localised in the gap. A DX centre isn't ruled out.", "Br₂ is taken as no richer than at 1000 K and 1 bar, and all else is at 0 K. With the Fermi level less than 1.87 eV above the valence-band top its energy is below zero, so it would form until it had pushed the Fermi level back.", "Only the nearest neighbours are listed, so longer bonds may be left out. HSE06 often makes so wide a gap too narrow, by a few tenths of an eV or, in the widest, by over 2 eV, so levels may lie further from one edge or both than is given, and one just inside the true gap may be missed. The edges' error also passes into the formation energies of charged states, and of those with a shallow or localised carrier."], "on_the_method": {"known_error": "Twenty donors' levels were 0.15 eV from measured ones on average, but the seven deeper than 0.1 eV were 0.4 off and the worst 1.4; formation energies were 0.5 eV off for Schottky and Frenkel pairs, nearly all in halides, and a like calculation of neutral oxygen vacancies was 0.8 eV off."}}, "run_times": {"this_property": ["Our DFT code, r²SCAN single point (10 atoms, 48 k-points): 8 s on 4 vCPUs (AMD EPYC).", "Our DFT code, HSE06 single point with band energies (10 atoms, 64 k-points, bands at 1 k-point): 61 s on 16 vCPUs (AMD EPYC).", "Our DFT code, r²SCAN single point with band energies (10 atoms, 144 k-points, bands at 4 k-points): 11 s on 4 vCPUs (AMD EPYC).", "Our DFT code, r²SCAN DFPT Γ-point phonons, permittivity and Born charges with their ground state (10 atoms, 80 k-points, further k-points of its own for the field's response): 34 s on 16 vCPUs (AMD EPYC).", "pydefect, finite-size charge corrections, 10 runs: 2 to 3 s each on 4 vCPUs (AMD EPYC), summing to 25 s.", "Its runs, timed or not, include those on the perfect crystal, and any on an element, but not those behind its hull of competing phases."]}}